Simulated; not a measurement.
{"formula": "YMg3Co8", "space_group": "R3m", "property": "plasma frequency and Fermi velocity", "method": {"name": "r²SCAN", "program": "The DFT code and BoltzTraP2 26.3.1", "known_error": "In our tests on 28 metals, its plasma frequencies missed the measured ones by 13% in the median and were mostly too high, most of all in the magnets Fe and FeSn, at 1.7 and 2.6 times the measured."}, "notes": ["BoltzTraP2 interpolated the bands from 968 irreducible k-points. The sums over the Fermi surface are at 300 K, without spin–orbit coupling. The plasma frequency is Drude's, unscreened. All electrons are taken to have one mean free path λ, which isn't calculated. Correlations that make electrons heavier are left out.", "These are the figures of the magnetic order that is given, and can change much with that order.", "The remaining notes are on the crystal's structure and ground state.", "r²SCAN puts the magnetic metals Cr, Fe and Co too low in energy beside many of their compounds, so one that has been made can seem unstable, most of all where that element is among its competing phases.", "r²SCAN can give a metal moments that are too large, or that the real one lacks, and can choose the wrong order."], "structure": {"cell": {"a": 4.908, "c": 23.99}, "sites": [["Y", "3a", 0, 0, 0], ["Mg", "3a", 0, 0, 0.1287], ["Mg", "3a", 0, 0, 0.4995], ["Mg", "3a", 0, 0, 0.6207], ["Co", "3a", 0, 0, 0.312], ["Co", "3a", 0, 0, 0.8139], ["Co", "9b", 0.1655, 0.8345, 0.3982], ["Co", "9b", 0.1685, 0.8315, 0.8946]], "relaxed_in": "r²SCAN", "starting_structure": "a calculated one from the Alexandria database"}, "values": {"plasma_frequency_eV": 4.05, "rms_fermi_velocity_1e5_m_per_s": 3.33, "resistivity_times_mean_free_path_1e-16_ohm_m2": 12.8, "lowest_plasma_frequency_eV": 3.41, "highest_plasma_frequency_eV": 4.34, "resistivity_times_mean_free_path_along_best_axis_1e-16_ohm_m2": 11.2, "resistivity_times_mean_free_path_along_worst_axis_1e-16_ohm_m2": 18.1, "spin_polarisation_of_current_percent": 50}, "ground_state": {"method": "r²SCAN", "program": "dft", "energy_above_hull_meV_per_atom": 28, "magnetic_order": "ferromagnetic"}, "notes_on_the_results": {"notes": ["The plasma frequency is 4.34 eV in the ab plane and 3.41 along c, with a root mean square of 4.05.", "The resistivity times λ is 11.2 × 10⁻¹⁶ Ω m² in the ab plane and 18.1 along c, with a harmonic mean of 12.8.", "The mean plasma frequency is 3.51 eV for the majority spin and 2.03 eV for the minority spin, which add in squares. In these sums the two spins have 0.15 and 0.64 states per eV and atom, with root-mean-square velocities of 6.61 and 1.85 × 10⁵ m/s. With one relaxation time, the current's spin polarisation is 50%, in favour of the majority spin."]}, "run_times": {"this_property": ["r²SCAN single point with band energies, 9 runs (12 atoms, 500 k-points, spin-polarised): from 26 s (bands at 58 k-points) to 74 s (bands at 320 k-points) on 16 vCPUs (AMD EPYC), summing to 8.5 min.", "BoltzTraP2, band interpolation and Boltzmann transport, 4 runs (12 atoms, 20 bands): from 12 s (58 irreducible k-points) to 26 s (968 irreducible k-points) on 4 vCPUs (AMD EPYC), summing to 67 s.", "Together these used 2.3 vCPU-hours."]}}